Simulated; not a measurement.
{"formula": "NiWO4", "space_group": "P2/c", "property": "the optical frequencies, with the atoms that move in each", "method": {"name": "lattice dynamics at Γ, starting from the crystal as relaxed in optB86b-vdW", "program": "VASP 6.6.1", "run_in": "optB86b-vdW", "as_run": ["VASP calculated the vibrations at Γ from displacements in optB86b-vdW, for the relaxed crystal, in its magnetic order."], "in_general": "The harmonic frequencies at the zone centre of the primitive cell are calculated in the ground state's own method and magnetic order, for a metal or an insulator. They leave out the longitudinal shift, anharmonicity and the rest of the zone, so they can't show that a crystal is stable. Against 15 or more crystals' measurements, r²SCAN's and HSE06's highest frequency was typically 2 or 3% off, more if soft. Our DFT code gives the force constants, or VASP the forces on displaced atoms, from which our own scripts take them. The scripts impose the crystal's symmetry and the acoustic sum rule, and find the modes."}, "notes": ["VASP calculated the vibrations at Γ from displacements in optB86b-vdW, for the relaxed crystal, in its magnetic order."], "values": {"lowest_optical_vibration_at_Γ_in_cm⁻¹": 100, "highest_vibration_at_Γ_without_the_longitudinal_shift_in_cm⁻¹": 823}, "structure": {"cell": {"a": 4.551, "b": 5.66, "c": 4.92, "beta": 89.85}, "sites": [["Ni", "2e", 0, 0.1544, 0.25], ["W", "2f", 0.5, 0.6781, 0.25], ["O", "4g", 0.2391, 0.1201, 0.593], ["O", "4g", 0.2756, 0.3912, 0.0713]], "relaxed_in": "optB86b-vdW", "starting_structure": "a measured one from the Crystallography Open Database"}, "notes_on_the_results": {"notes": ["Optical vibrations at Γ in cm⁻¹, each with the element that has the largest share of its kinetic energy: 100 (89% W), 144 (72% W), 171 (52% W), 180 (49% Ni), 199 (72% Ni), 215 (44% O), 221 (73% O), 228 (74% Ni), 234 (75% Ni), 257 (63% O), 271 (80% O), 293 (49% Ni), 310 (98% O), 318 (68% O), 321 (86% O), 328 (91% O), 337 (97% O), 365 (97% O), 382 (91% O), 409 (98% O), 438 (99% O), 450 (97% O), 482 (97% O), 490 (99% O), 532 (99% O), 533 (88% O), 641 (97% O), 650 (97% O), 668 (97% O), 700 (92% O), 738 (93% O), 808 (99% O), 823 (97% O). In a polar crystal these are the transverse frequencies.", "Each element's frequency in cm⁻¹, if one of its atoms moved in every primitive cell, all in step, with the other atoms held, as a root mean square over sites and directions: Ni 227, W 232 and O 499. The root mean square of all the frequencies at Γ, with the three acoustic ones as zero, is 428 cm⁻¹."]}, "run_times": {"this_calculation": ["VASP, optB86b-vdW forces in one displaced cell for Γ phonons, 20 runs (24 atoms, 100 k-points, spin-polarised): 14 to 34 min each on 16 vCPUs, summing to 8.1 h."]}}